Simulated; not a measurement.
{"formula": "YVSe4", "space_group": "P-1", "property": "band gap under pressure", "method": {"name": "r²SCAN+rVV10, from cells of slightly less and more volume with the shape and atoms relaxed, at 0 K", "program": "dft", "known_error": "In our tests of r²SCAN on nine mostly stiff crystals without moments, the gap's dE/d ln V was on average 1.0 eV from the measured one and its dE/dP 7 meV per GPa, though a soft crystal's error per GPa can be many times that."}, "notes": ["Its molecules, chains or layers are only weakly bound to one another, so the modulus, and any slope per GPa, is rough.", "The remaining notes are on the crystal's structure and ground state.", "The gap in r²SCAN+rVV10 is typically 20 to 30% too narrow, by our tests."], "caution": "Some of these results are doubtful; see the notes after them.", "structure": {"cell": {"a": 6.688, "b": 6.987, "c": 7.163, "alpha": 85.69, "beta": 90.3, "gamma": 81.68}, "sites": [["Y", "2i", 0.2033, 0.1986, 0.0611], ["V", "2i", 0.2982, 0.7641, 0.8056], ["Se", "2i", 0.0749, 0.038, 0.7288], ["Se", "2i", 0.1039, 0.5242, 0.7706], ["Se", "2i", 0.4006, 0.7784, 0.1067], ["Se", "2i", 0.4362, 0.2524, 0.3828]], "relaxed_in": "r²SCAN+rVV10", "starting_structure": "a calculated one from the Open Quantum Materials Database"}, "values": {"gap_slope_with_pressure_meV_per_GPa": -50.3, "gap_slope_with_log_volume_eV": 0.96, "least_direct_gap_slope_with_log_volume_eV": 1.25, "hydrostatic_bulk_modulus_GPa": 19.0}, "ground_state": {"method": "r²SCAN+rVV10", "program": "dft", "energy_above_hull_meV_per_atom": 119, "band_gap_eV": 1.13, "magnetic_order": "none"}, "notes_on_the_results": {"notes": ["With 2% less and more volume (steps of 0.02 in ln V), and the shape and atoms relaxed, the pressure changes by +0.42 and −0.34 GPa, which is a bulk modulus of 19.0 GPa. Each 1% of volume changes a by 0.18%, b by 0.33% and c by 0.49%, and the angles too.", "The r²SCAN+rVV10 gap changes by −19 meV when squeezed and by +19 meV when stretched, so dE/d ln V is 0.96 eV and dE/dP is −50.3 meV per GPa.", "The least direct gap changes by −25 meV when squeezed and by +25 meV when stretched, so its dE/d ln V is 1.25 eV and its dE/dP is −65.6 meV per GPa.", "A slope of under 1 eV in the volume is within the method's error, so even its sign is unsure."]}, "run_times": {"this_property": ["r²SCAN+rVV10 relaxation in a fixed cell, 11 runs (12 atoms, 140 k-points): from 12 s (1 step) to 75 s (5 steps) on 16 vCPUs, summing to 7.2 min.", "r²SCAN+rVV10 single point with band energies, 3 runs (12 atoms, 36 k-points, bands at 70 k-points): 8 to 23 s each on 16 vCPUs, summing to 42 s.", "Together these used 2.1 vCPU-hours."]}}